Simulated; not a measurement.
{"formula": "Hf3FeGa3Ge2", "space_group": "P-62m", "property": "magnetocrystalline anisotropy and orbital moments", "method": {"name": "r²SCAN with spin–orbit coupling, in the projected form, by second variation, summed by tetrahedra", "program": "dft", "known_error": "On 20 ferromagnetic metals in our tests, given their measured structures and orders, it had the measured easy direction for 16 and the anisotropy constant within a factor of two for 10, but another order can reverse its sign. r²SCAN has no unique form for spins that can tilt. On 60 random magnets with small cells, in the DFT code but with smearing, older PAW data and coarser k-meshes, the spin–orbit part in its multicollinear form, which we trust less, differed from the projected form's by a median of 21%, and had the other sign for 6. In the projected form, second variation came within 10% of self-consistent runs for 56 of the 58 of those that had both."}, "notes": ["With so heavy an element, second variation can be a third off a self-consistent result.", "The anisotropy is for 0 K, and includes the dipolar energy. We haven't tested the orbital moments against measurements.", "The remaining notes are on the crystal's structure and ground state.", "r²SCAN puts the magnetic metals Cr, Fe and Co too low in energy beside many of their compounds, so one that has been made can seem unstable, most of all where that element is among its competing phases.", "r²SCAN can give a metal moments that are too large, or that the real one lacks, and can choose the wrong order."], "structure": {"cell": {"a": 6.647, "c": 3.889}, "sites": [["Hf", "3f", 0.3931, 0, 0], ["Fe", "1a", 0, 0, 0], ["Ga", "3g", 0.767, 0, 0.5], ["Ge", "2d", "1/3", "2/3", 0.5]], "relaxed_in": "r²SCAN", "starting_structure": "a calculated one from the Alexandria database"}, "values": {"anisotropy_constant_MJ_per_m3": 0.43, "anisotropy_energy_meV_per_magnetic_atom": 0.4, "easy_axis": "c", "hard_axis": "a", "direction_is_clear_of_the_k_point_error": true, "orbital_moments_μB": {"spins along c": {"Hf": -0.01, "Fe": 0.051}, "spins along [120]": {"Hf": 0.007, "Fe": 0.05}}}, "ground_state": {"method": "r²SCAN", "program": "dft", "energy_above_hull_meV_per_atom": 121, "magnetic_order": "antiferromagnetic"}, "notes_on_the_results": {"notes": ["In the calculated order, spins are parallel out to 3.89 Å, and opposed in 2/3 of the Fe–Fe pairs at 6.65 Å and in 2/3 at 7.70 Å. The real crystal's pattern can be another.", "Spin–orbit coupling is added to the collinear state by second variation. In r²SCAN the spin moments within atomic spheres are Hf ±0.06 and ±0.02; Fe ±1.27 μB.", "The easiest direction is c. Spins along [120] cost 0.40 meV per magnetic atom more, and along a, the hardest, 0.52. The barrier between the first two is K = 0.43 MJ/m³, to within about 0.05 from the k-points and how they are summed. The order has less symmetry than the crystal, and this is for the domain whose spins are reversed by the shortest step along [110] and kept by that along a.", "In meV per magnetic atom, the energy along [120] less that along c is made of +0.393 from spin–orbit coupling in second variation with smearing, +0.002 from removing the smearing and +0.007 from the dipolar fields between the atoms (without a sample's shape). Half the change in each element's spin–orbit energy is Hf +0.376, Fe −0.135, Ga −0.037, Ge +0.028. That splits what two elements cause together equally between them, and would add up to the first part if second order were exact. Here the shares add up to +0.232, which is far from it, so they are at best a rough guide to which element causes the anisotropy.", "Orbital moments are means over a site's atoms, projected on orthogonalised (Löwdin) atomic orbitals, in second variation, and positive where parallel to the atom's spin.", "The dipolar part is summed over the spin density of the run without spin–orbit coupling. It leaves out each atom's field on itself, taking an atom to be all the points that lie nearest to it.", "In its projected form, r²SCAN sees the spin density only along the direction that is being tested, so a tilt of the spins away from that direction has no exchange field.", "By the DFT code's own check, second variation's spin–orbit part may be off even in sign, through terms of higher order in the coupling or too coarse a k-mesh.", "The finest k-mesh has 3,888 points. The directions' energies are summed on it by tetrahedra, which have no smearing but converge more slowly with the k-mesh. The density, the spin and orbital moments and the elements' shares have a Gaussian smearing of 0.1 eV. The PAW data and the cutoff, of 561 eV, are the defaults of the DFT code."]}, "run_times": {"this_property": ["r²SCAN single point (18 atoms, 144 k-points, spin-polarised): 48 s on 16 vCPUs (Intel Xeon).", "NumPy and SciPy, dipolar sum over the spin density: 7 s on 16 vCPUs (Intel Xeon).", "r²SCAN single point with force-theorem magnetic anisotropy, continued from the converged state, 2 runs (18 atoms, 144 k-points, spin-polarised): 11 min (1,152-point k-mesh for the non-self-consistent bands) and 24 min (3,888-point k-mesh for the non-self-consistent bands) on 16 vCPUs (Intel Xeon).", "Together these used 9.4 vCPU-hours."]}}